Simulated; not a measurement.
{"formula": "SrRuO3", "space_group": "I4/mcm", "property": "dilute substitutional solute", "of": {"solute": "Ta"}, "method": {"name": "r²SCAN supercell, relaxed in a fixed cell and corrected for its strain", "program": "dft", "known_error": "In pure non-magnetic metals, plain r²SCAN missed 22 measured heats of solution by 0.13 eV on average and up to 0.5, 32 changes of volume by 0.6 Å³ and up to 3.8, with transition metals' the worst, and 18 bindings with a vacancy by 0.07 eV and up to 0.2, and all three heats at saturation were 0.3 to 0.7 eV too high; no compound was checked; no magnet was checked in this functional."}, "notes": ["One atom of Ta took the place of one of Ru or Sr or O in a ferromagnetic supercell of 60 atoms that repeats every 9.6 Å, and the atoms were relaxed in the fixed cell. Each of four unlike sites was calculated.", "An element's sites are numbered in the order in which the structure lists them.", "The remaining notes are on the crystal's structure and ground state.", "A real form can lie above another if it is made at high pressure or temperature. DFT can also misrank two forms, as r²SCAN puts rutile above anatase, and hcp Co above bcc.", "Without a U, r²SCAN can turn an insulating oxide or halide with moments into a metal.", "r²SCAN can give a metal moments that are too large, or that the real one lacks, and can choose the wrong order."], "caution": "The crystal's structure or ground state is in some doubt; see the notes after the results.", "structure": {"cell": {"a": 5.519, "c": 7.965}, "sites": [["Sr", "4b", 0, 0.5, 0.25], ["Ru", "4c", 0, 0, 0], ["O", "4a", 0, 0, 0.25], ["O", "8h", 0.2059, 0.7059, 0]], "relaxed_in": "r²SCAN", "starting_structure": "a calculated one from the Materials Project"}, "values": {"replaces": "Ru", "heat_of_solution_from_its_element_eV": -8.32, "chemical_potential_of_the_replaced_atom_for_that_heat_from_its_element_eV": -1.12, "heat_of_solution_at_saturation_eV": -0.01, "change_of_volume_Å3_per_solute_atom": 4.2}, "ground_state": {"method": "r²SCAN", "program": "dft", "energy_above_hull_meV_per_atom": 6, "magnetic_order": "ferromagnetic"}, "notes_on_the_results": {"notes": ["Its heat of solution on Ru is −8.32 eV, counted from bcc Ta (space group Im-3m), so dissolving it gives off heat. That is for the growth of the host that favours the solute most, with a chemical potential, counted from the element at 0 K, of −1.12 eV for Ru, in equilibrium with solid Sr₅Ru₄O₁₅ (structure by analogy). The heat would be −3.72 eV on Sr, 3.24 eV on O2 and 3.36 eV on O1, in the growth that favours each. So those differences needn't be site preferences. The Ta prefers the site of Ru to that of Sr by 4.60 eV where the host is grown poorest in Ru or Sr, and the site of Ru to that of Sr by 4.44 eV where it is poorest in O. At saturation the heat on Ru is −0.01 eV, with chemical potentials, counted from the elements at 0 K, of −7.19 eV for Ta and 0.00 eV for Ru, in equilibrium with elemental Ru and solid Sr₅Ta₄O₁₅ from the Materials Project. With little or no cost even then, it may dissolve far beyond the dilute limit, or form a compound that isn't listed.", "With the Ta on Ru, relaxing moves the nearest atoms: 6 O by 0.02 Å inwards. The Ta stays on the site, and as nearest neighbours has 6 O at 1.97 Å. By the cell's stress and the host's bulk modulus, each atom of Ta would swell the crystal by 4.2 Å³, or 34% of a mean atom's volume. The solute is set against the supercell relaxed without it, which lies 0.08 eV under the undistorted crystal. The Ta has next to no moment. It changes the crystal's net moment by −3.10 μB.", "On Sr the Ta would change the volume by −3.9 Å³, and has 12 O at 1.95 to 3.41 Å and 4 Ru at 3.17 to 3.20 Å. On O2 it would change the volume by +22.5 Å³, ends 1.28 Å off the site, and has 4 O at 2.00 to 2.13 Å and 2 Ru at 2.32 to 2.37 Å.", "With the Ta on O1, a check fails. One Sr lies 6.2 Å away, about as far as the supercell reaches, yet its bond to one O, which is 4.5 Å from the defect, goes from 2.92 to 2.62 Å. So the distortion may be that of the defect and its copies together, and a lone one's may differ. That bears only on a much dearer site's figure.", "No site between the atoms was calculated. Each cell was relaxed again after the Ta had been pushed 0.3 Å off its place, so that no symmetry could hold it. That lowered the cell's energy by 0.06 eV for the lone Ta on O2, and the results above are for that form. A lower form may still have been missed. Zero-point motion and the entropy of vibrations are left out.", "The remaining notes are on the crystal's structure and ground state.", "The crystal lies 6 meV per atom above another structure of this formula, one from the Materials Project in space group Pnma.", "The Ru ions lie on a symmetry axis and, by a rough count from the net moment, may have their d level partly filled, and no run started from a Jahn–Teller distortion that alternates from ion to ion. So r²SCAN could have missed a gap that needs such a distortion, or an order of the orbitals or charges.", "The ground state leaves out spin–orbit coupling, which is strong on Ru, and can change or remove the moments, and with them the order and any gap."]}, "run_times": {"this_property": ["Choice of a supercell: 2 s on 16 vCPUs (AMD EPYC).", "r²SCAN single point, 19 runs (spin-polarised): from 26 s (10 atoms, 1,296 k-points) to 12 min (60 atoms, 216 k-points) on 16 vCPUs (AMD EPYC), summing to 74 min.", "r²SCAN single point, 4 runs (60 atoms, 216 k-points, spin-polarised): 6.8 to 8.9 min each on 32 vCPUs (AMD EPYC), summing to 30 min.", "r²SCAN relaxation in a fixed cell, 13 runs (60 atoms, 3×3×3 k-mesh, spin-polarised): from 87 s (5 steps) to 9.2 min (21 steps) on 16 vCPUs, summing to 51 min.", "Together these used 50 vCPU-hours.", "Its runs, timed or not, include those on the perfect crystal, but not any shared ones behind its elements' energies and its competing phases."]}}